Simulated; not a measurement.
{"formula": "CoC2N4H2", "space_group": "Pnnm", "property": "phonon spectrum", "method": {"name": "harmonic phonons by finite displacements in r²SCAN", "program": "The DFT code for the forces and phonopy 4.13 for the interpolation, with our own scripts for the force constants and sums", "known_error": "In our tests of r²SCAN on magnetic insulators, mostly with a U, the highest optical frequency at Γ, without any longitudinal shift, was typically 1% from the measured one and at worst 35% (17 crystals), and the entropy, which lacks the spins' part, up to 22% too low (4)."}, "notes": ["The force constants are from frozen waves at 8 distinct wavevectors, on a superlattice that is at least 6 Å across.", "The LO–TO splitting is from Born charges and ε∞ found by perturbation theory with PBEsol+U, on the crystal as relaxed in PBEsol+U, with a U of 3.32 eV on Co, so the longitudinal modes and the highest frequency are less sure than the rest.", "The optical frequencies at Γ are without the shift of the longitudinal modes.", "On a superlattice under 10 Å across the displacements may be off by 5% or more, since it has few of the long waves on which they rest.", "The sums over the modes are given whether or not the crystal survives to each temperature, and leave out anharmonicity, thermal expansion and the spins' part.", "An instability between the calculated wavevectors could be missed, as could a weak one to a uniform strain.", "The Debye temperature is that of a Debye spectrum with the same mean frequency, and can lie far from the usual one, which rests on the sound waves.", "The dispersion's lines are in the reciprocal axes of the conventional cell, and run from Γ up to the wave that doubles the primitive cell. A point with * is interpolated, which is least sure for the lowest branches, and can make a real mode imaginary. At ζ = 0 the longitudinal modes have their shift for that direction. On a superlattice under 10 Å across, a low mode with * can be off by half or more, as one was in our test of HfVGe.", "Wavevectors q are in the reciprocal axes of the conventional cell.", "The remaining notes are on the crystal's structure and ground state.", "r²SCAN can choose the wrong magnetic order, or give one to a crystal that really has none."], "caution": "The crystal's structure or ground state is in some doubt; see the notes after the results.", "values": {"has_imaginary_modes": false, "highest_frequency_cm-1": 3460, "optical_frequencies_at_gamma_cm-1": [56, 137, 138, 149, 166, 168, 170, 185, 189, 190, 200, 207, 226, 249, 251, 255, 260, 285, 306, 321, 329, 339, 359, 514, 519, 531, 537, 560, 569, 587, 592, 613, 614, 624, 641, 1177, 1182, 1183, 1197, 1203, 1204, 1216, 1224, 2236, 2248, 2271, 2275, 3450, 3450, 3451, 3455], "highest_longitudinal_frequency_at_gamma_cm-1": 3460, "frequencies_at_zone_boundary_cm-1": {"q = (1/2, 0, 0)": [31, 31, 93, 93, 114, 114, 151, 151, 170, 170, 193, 193, 209, 209, 224, 224, 236, 236, 265, 265, 295, 295, 329, 329, 348, 348, 519, 519, 532, 532, 577, 577, 579, 579, 618, 618, 628, 628, 1177, 1177, 1191, 1191, 1206, 1206, 1226, 1226, 2239, 2239, 2286, 2286, 3450, 3450, 3455, 3455], "q = (1/2, 1/2, 0)": [34, 34, 60, 60, 145, 145, 153, 153, 154, 154, 185, 185, 194, 194, 242, 242, 253, 253, 268, 268, 304, 304, 322, 322, 324, 324, 521, 521, 531, 531, 577, 577, 581, 581, 616, 616, 628, 628, 1187, 1187, 1188, 1188, 1206, 1206, 1225, 1225, 2245, 2245, 2285, 2285, 3450, 3450, 3455, 3455], "q = (0, 1/2, 0)": [38, 38, 81, 81, 99, 99, 149, 149, 169, 169, 182, 182, 213, 213, 234, 234, 239, 239, 273, 273, 293, 293, 309, 309, 355, 355, 518, 518, 533, 533, 565, 565, 591, 591, 614, 614, 630, 630, 1186, 1186, 1199, 1199, 1205, 1205, 1218, 1218, 2252, 2252, 2282, 2282, 3450, 3450, 3456, 3456], "q = (0, 0, 1/2)": [109, 109, 137, 137, 160, 160, 182, 182, 188, 188, 203, 203, 235, 235, 260, 260, 281, 281, 285, 285, 296, 296, 313, 313, 343, 343, 563, 563, 575, 575, 581, 581, 588, 588, 681, 681, 692, 692, 1177, 1177, 1186, 1186, 1189, 1189, 1208, 1208, 2225, 2225, 2230, 2230, 3449, 3449, 3449, 3449], "q = (1/2, 0, 1/2)": [115, 115, 141, 141, 162, 162, 171, 171, 194, 194, 208, 208, 221, 221, 251, 251, 282, 282, 283, 283, 304, 304, 324, 324, 336, 336, 561, 561, 577, 577, 577, 577, 591, 591, 666, 666, 706, 706, 1179, 1179, 1186, 1186, 1189, 1189, 1206, 1206, 2220, 2220, 2236, 2236, 3449, 3449, 3450, 3450], "q = (1/2, 1/2, 1/2)": [118, 118, 132, 132, 150, 150, 177, 177, 189, 189, 216, 216, 227, 227, 264, 264, 268, 268, 294, 294, 296, 296, 318, 318, 339, 339, 563, 563, 575, 575, 578, 578, 591, 591, 670, 670, 704, 704, 1180, 1180, 1186, 1186, 1189, 1189, 1206, 1206, 2222, 2222, 2234, 2234, 3449, 3449, 3449, 3449], "q = (0, 1/2, 1/2)": [119, 119, 140, 140, 154, 154, 166, 166, 184, 184, 213, 213, 236, 236, 256, 256, 272, 272, 284, 284, 309, 309, 326, 326, 334, 334, 565, 565, 575, 575, 580, 580, 588, 588, 686, 686, 688, 688, 1177, 1177, 1186, 1186, 1190, 1190, 1208, 1208, 2226, 2226, 2229, 2229, 3449, 3449, 3449, 3449]}, "dispersion_cm-1": {"(ζ, 0, 0)": {"ζ = 0": [0, 0, 0, 56, 137, 138, 149, 168, 170, 180, 185, 189, 190, 200, 207, 226, 249, 251, 255, 278, 288, 306, 321, 339, 340, 359, 514, 519, 531, 537, 560, 569, 588, 592, 613, 614, 624, 641, 1177, 1182, 1183, 1197, 1203, 1216, 1221, 1224, 2236, 2248, 2275, 2298, 3450, 3450, 3451, 3460], "ζ = 1/4*": [14, 48, 57, 58, 119, 143, 151, 151, 175, 179, 187, 190, 199, 206, 210, 226, 241, 247, 257, 276, 286, 304, 325, 335, 342, 355, 516, 519, 531, 536, 565, 572, 585, 588, 615, 616, 624, 637, 1177, 1179, 1187, 1195, 1203, 1211, 1224, 1225, 2236, 2244, 2278, 2294, 3450, 3450, 3452, 3459], "ζ = 1/2": [31, 31, 93, 93, 114, 114, 151, 151, 170, 170, 193, 193, 209, 209, 224, 224, 236, 236, 265, 265, 295, 295, 329, 329, 348, 348, 519, 519, 532, 532, 577, 577, 579, 579, 618, 618, 628, 628, 1177, 1177, 1191, 1191, 1206, 1206, 1226, 1226, 2239, 2239, 2286, 2286, 3450, 3450, 3455, 3455]}, "(0, ζ, 0)": {"ζ = 0": [0, 0, 0, 56, 137, 138, 149, 166, 168, 170, 185, 189, 190, 200, 208, 226, 249, 251, 255, 260, 285, 312, 321, 329, 356, 359, 514, 519, 531, 537, 560, 569, 587, 596, 613, 614, 624, 641, 1182, 1183, 1197, 1199, 1204, 1211, 1216, 1224, 2236, 2271, 2275, 2289, 3450, 3451, 3455, 3459], "ζ = 1/4*": [20, 46, 50, 51, 122, 133, 141, 152, 172, 173, 179, 188, 205, 208, 217, 226, 247, 252, 260, 261, 293, 303, 317, 320, 354, 358, 516, 518, 532, 536, 562, 568, 588, 595, 614, 614, 626, 637, 1183, 1185, 1198, 1199, 1204, 1209, 1216, 1222, 2241, 2264, 2278, 2287, 3450, 3451, 3455, 3458], "ζ = 1/2": [38, 38, 81, 81, 99, 99, 149, 149, 169, 169, 182, 182, 213, 213, 234, 234, 239, 239, 273, 273, 293, 293, 309, 309, 355, 355, 518, 518, 533, 533, 565, 565, 591, 591, 614, 614, 630, 630, 1186, 1186, 1199, 1199, 1205, 1205, 1218, 1218, 2252, 2252, 2282, 2282, 3450, 3450, 3456, 3456]}, "(0, 0, ζ)": {"ζ = 0": [0, 0, 0, 56, 137, 138, 149, 166, 168, 170, 189, 190, 200, 207, 223, 226, 249, 255, 260, 283, 285, 306, 321, 329, 339, 359, 514, 519, 531, 560, 569, 574, 587, 592, 613, 614, 624, 667, 1177, 1182, 1183, 1197, 1203, 1204, 1216, 1224, 2236, 2248, 2271, 2275, 3450, 3450, 3451, 3455], "ζ = 1/4*": [45, 64, 117, 129, 134, 156, 173, 175, 177, 184, 194, 222, 230, 235, 238, 249, 252, 257, 278, 281, 296, 298, 315, 317, 327, 348, 553, 554, 561, 561, 569, 581, 582, 584, 645, 646, 651, 685, 1176, 1179, 1185, 1193, 1194, 1196, 1211, 1217, 2228, 2237, 2251, 2253, 3449, 3449, 3450, 3452], "ζ = 1/2": [109, 109, 137, 137, 160, 160, 182, 182, 188, 188, 203, 203, 235, 235, 260, 260, 281, 281, 285, 285, 296, 296, 313, 313, 343, 343, 563, 563, 575, 575, 581, 581, 588, 588, 681, 681, 692, 692, 1177, 1177, 1186, 1186, 1189, 1189, 1208, 1208, 2225, 2225, 2230, 2230, 3449, 3449, 3449, 3449]}}, "density_of_states": {"bin_width_cm-1": 200, "percent_of_modes": [20, 28, 15, 7, 0, 10, 5, 0, 0, 0, 0, 7, 0, 0, 0, 0, 0, 7]}, "mean_frequency_cm-1": 836, "mean_frequency_by_element_cm-1": {"Co": 185, "C": 843, "N": 586, "H": 1655}, "debye_temperature_of_the_mean_frequency_K": 1604, "widest_gap_cm-1": 1151, "branch_groups": [{"branches": 26, "range_cm-1": [0, 359], "kinetic_energy_percent": {"N": 60, "Co": 23, "C": 16}}, {"branches": 8, "range_cm-1": [514, 596], "kinetic_energy_percent": {"C": 52, "N": 32, "H": 15}}, {"branches": 4, "range_cm-1": [613, 706], "kinetic_energy_percent": {"H": 78, "C": 16}}, {"branches": 8, "range_cm-1": [1176, 1226], "kinetic_energy_percent": {"N": 51, "H": 42}}, {"branches": 4, "range_cm-1": [2220, 2298], "kinetic_energy_percent": {"C": 65, "N": 35}}, {"branches": 4, "range_cm-1": [3449, 3460], "kinetic_energy_percent": {"H": 93}}], "zero_point_energy_meV_per_atom": 155.5, "vibrational_free_energy_meV_per_atom": {"50 K": 155, "100 K": 154, "200 K": 148, "298 K": 135, "600 K": 71, "1000 K": -59}, "vibrational_entropy_J_per_K_mol_atoms": {"50 K": 0.9, "100 K": 3.5, "200 K": 9.4, "298 K": 14.4, "600 K": 26.0, "1000 K": 36.2}, "isochoric_heat_capacity_J_per_K_mol_atoms": {"50 K": 1.9, "100 K": 5.9, "200 K": 11.2, "298 K": 14.2, "600 K": 18.6, "1000 K": 21.2}, "isochoric_specific_heat_at_298_K_J_per_g_K": 0.904, "mean_on_site_force_constant_N_per_m": {"Co": 153, "C": 921, "N": 611, "H": 254}, "rms_displacement_along_one_axis_at_298_K_Å": {"Co": 0.106, "C": 0.109, "N": 0.122, "H": 0.173}, "rms_displacement_along_one_axis_at_0_K_Å": {"Co": 0.046, "C": 0.062, "N": 0.067, "H": 0.137}, "rms_displacement_by_axis_at_298_K_Å": {"Co": {"a": 0.111, "b": 0.089, "c": 0.117}, "C": {"a": 0.113, "b": 0.097, "c": 0.117}, "N": {"a": 0.124, "b": 0.1, "c": 0.139}, "H": {"a": 0.163, "b": 0.129, "c": 0.215}}}, "structure": {"cell": {"a": 6.581, "b": 8.629, "c": 3.261}, "sites": [["Co", "2a", 0, 0, 0], ["C", "4g", 0.1692, 0.3457, 0], ["N", "4g", 0.0766, 0.2299, 0], ["N", "4g", 0.2823, 0.469, 0], ["H", "4g", 0.1994, 0.5688, 0]], "relaxed_in": "r²SCAN", "starting_structure": "a calculated one from the Materials Project"}, "ground_state": {"method": "r²SCAN", "program": "dft", "energy_above_hull_meV_per_atom": 173, "magnetic_order": "ferromagnetic"}, "notes_on_the_results": {"notes": ["The zone's boundary is listed only where a wave doubles the cell. The softest mode there has 48% of its kinetic energy on Co, 40% on N and 11% on C, and moves the atoms mostly along c.", "The forces are those of its calculated ferromagnetic order at 0 K.", "The remaining notes are on the crystal's structure and ground state.", "Without a U, the gap in r²SCAN of a compound with moments on an open d shell can be several times too narrow."]}, "run_times": {"this_property": ["r²SCAN single point, 80 runs (spin-polarised): from 25 s (18 atoms, 320 k-points) to 6.2 min (36 atoms, 160 k-points) on 16 vCPUs, summing to 2.6 h.", "PBEsol+U single point, 5 runs (18 atoms, spin-polarised): from 5 s (36 k-points, light settings) to 17 s (60 k-points) on 4 vCPUs (Intel Xeon), summing to 48 s.", "PBEsol+U search for the lowest filling of the orbitals, 2 runs (18 atoms, 20 k-points, spin-polarised, light settings): 6 to 33 s each on 4 vCPUs (Intel Xeon).", "PBEsol+U relaxation (18 atoms, 60 k-points, spin-polarised, 8 steps): 11 s on 16 vCPUs (AMD EPYC).", "PBEsol+U single point with band energies, 2 runs (18 atoms, 192 k-points, spin-polarised): 7 s (bands at 85 k-points) and 8 s (bands at 17 k-points) on 16 vCPUs (AMD EPYC).", "PBEsol+U single point with band energies (18 atoms, 192 k-points, bands at 8 k-points, spin-polarised): 13 s on 4 vCPUs (Intel Xeon).", "PBEsol+U DFPT permittivity and Born charges with their ground state (18 atoms, 72 k-points, further k-points of its own for the field's response, spin-polarised): 93 s on 16 vCPUs (Intel Xeon).", "phonopy, phonon spectrum and thermal properties from given force constants (18 atoms): 4 s on 4 vCPUs (AMD EPYC).", "phonopy, phonon density of states from given force constants (18 atoms): 2 s on 4 vCPUs (AMD EPYC).", "phonopy, phonon dispersion from given force constants (18 atoms): 2 s on 4 vCPUs (AMD EPYC).", "Together these used 43 vCPU-hours."]}}